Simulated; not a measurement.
{"material": "amorphous Ge₃₂Sb₂₇Se₄₁", "nominal_atomic_percent": {"Ge": 32.0, "Sb": 27.0, "Se": 41.0}, "how_its_cells_were_made": "A learned potential (a NEP) cooled 6 melts of about 100 atoms (starting temperature 1200 K) at 0.7 K/ps, under 0.3 GPa, and another, PET-MAD, annealed them. VASP, in r²SCAN+rVV10 without spin, then relaxed each glass's atoms and volume at 0 K. The melts were cooled under a load, which was chosen to bring six trial glasses near their measured densities. So fast a quench leaves more disorder than a real glass has, and the composition may really crystallise or unmix.", "cells": 6, "density": {"method": "The volume that VASP's r²SCAN+rVV10 gave after the learned potential's quench.", "known_error": "It was about 4% under the measured density in 32 chalcogenide glasses and films.", "g_per_cm3": 5.17}, "thermal_conductivity": {"method": "Calculated by the harmonic theory of Allen and Feldman, in r²SCAN+rVV10 without spin, by our plane-wave PAW DFT code. That relaxed each cell's atoms again at its volume, to 0.003 eV/Å, and found its force constants by perturbation theory, at 300 eV and Γ. They were interpolated to 4×4×4 wavevectors, with the long-ranged forces of the Born charges. Those forces are left out in cells 5 and 6, where the filled and empty levels at that k-point, which may be a defect's, lie within 0.5 eV, and the levels there are smeared by 0.05 eV. A mode's diffusivity sums its couplings to the others by the heat flux, and we gave that sum's delta function a Gaussian's standard deviation of 0.36 to 0.4 meV, which is four spacings of the lower half of the modes. The modes have Bose–Einstein statistics, and the structure is frozen at every temperature. Anharmonicity, the long free paths of sound waves, any electrons' heat and a film's interfaces are left out.", "known_error": "It usually reads low, and it failed its check on changes. For about 35 chalcogenide glasses and films at room temperature, it gave a median of about 0.75 of the measured value, and 0.6 to 1.15 for eight in ten. Most bulk selenides read about 0.7, as did Ge₂Sb₂Te₅, the best-measured film, while one laboratory's films and two Te-rich glasses mostly read high. It followed the changes among bulk Ge–Ga–Se glasses, but among like tellurides it did worse than assuming none. Other temperatures are unchecked, and many such glasses soften or crystallise below 600 K.", "numerical_tests": "In tests on about ten chalcogenide cells, another k-point moved the value at 300 K by up to 4%, and the recommended 500 eV by about 1% at most. Leaving out the Born charges' forces lowered it by 2 to 6%. VASP's force constants, with our own sum, gave 7% more in one cell. Twice the atoms moved GeSe₂'s by −1 ± 3%.", "at_300_k_w_per_m_k": 0.17, "its_standard_error_over_the_cells": 0.004, "by_cell_at_300_k_w_per_m_k": {"1": 0.17, "2": 0.17, "3": 0.173, "4": 0.181, "5": 0.154, "6": 0.17}, "thermal_diffusivity_at_300_k_mm2_per_s": 0.121, "by_temperature_w_per_m_k": {"100 K": 0.155, "150 K": 0.163, "200 K": 0.167, "250 K": 0.169, "300 K": 0.17, "400 K": 0.171, "500 K": 0.171, "600 K": 0.171}}, "minimum_thermal_conductivity": {"method": "Cahill and Pohl's formula, for comparison, with the speeds of sound from Voigt's averages of VASP's r²SCAN+rVV10 elastic constants. For those a learned potential proposed how the ions follow a strain.", "known_error": "It reads high. For about 35 chalcogenides, the value at 300 K was a median 1.3 times the measured one, and 1.1 to 2.1 for eight in ten. Such cells' Young's moduli average about 14% under the measured ones, so the speeds are probably a little low.", "longitudinal_and_transverse_speeds_km_per_s": [2.69, 1.5], "at_300_k_w_per_m_k": 0.33, "at_high_temperature_w_per_m_k": 0.34}, "thermodynamics": {"method": "Our harmonic sums over the same r²SCAN+rVV10 modes of our DFT code, at constant volume.", "known_error": "They weren't checked against measurements. They leave out anharmonicity, expansion, the glass transition and the configurational entropy.", "heat_capacity_j_per_g_k": {"100 K": 0.205, "150 K": 0.24, "200 K": 0.257, "250 K": 0.265, "300 K": 0.27, "400 K": 0.275, "500 K": 0.277, "600 K": 0.279}, "vibrational_entropy_at_300_k_j_per_k_and_mole_of_atoms": 41.9, "zero_point_energy_mev_per_atom": 24.6}, "vibrations": {"method": "Our sums over the same harmonic r²SCAN+rVV10 modes and Allen–Feldman diffusivities of our DFT code, with the cells pooled. A participation ratio is 1 where all atoms share a mode's energy equally.", "known_error": "They weren't checked against measurements. In four cells of various glasses, VASP's wavenumbers agreed within about 5 cm⁻¹ (root mean square). So small a cell describes the lowest band poorly, and overstates a localised mode's participation ratio.", "columns": ["per cent of the modes", "their mean diffusivity in mm²/s", "per cent of the conductivity at 300 K", "their mean participation ratio at Γ", "per cent of the infrared intensity at Γ, by the Born charges of cells 1, 2, 3 and 4"], "by_wavenumber_per_cm": {"0 to 20": [1.4, 0.659, 8.1, 0.33, 0.3], "20 to 40": [7.7, 0.325, 21.5, 0.44, 2.5], "40 to 60": [11.3, 0.235, 22.7, 0.48, 3.7], "60 to 80": [12.5, 0.185, 19.8, 0.48, 5.4], "80 to 100": [11.0, 0.13, 12.1, 0.44, 6.5], "100 to 120": [7.2, 0.084, 5.1, 0.31, 6.0], "120 to 140": [5.0, 0.048, 2.0, 0.2, 6.4], "140 to 160": [6.7, 0.034, 1.9, 0.17, 6.9], "160 to 180": [6.7, 0.035, 1.9, 0.17, 12.3], "180 to 200": [7.1, 0.031, 1.8, 0.15, 12.2], "200 to 220": [6.6, 0.023, 1.2, 0.12, 9.7], "220 to 240": [5.2, 0.019, 0.8, 0.1, 8.6], "240 to 260": [5.5, 0.019, 0.8, 0.1, 10.3], "260 to 280": [3.9, 0.01, 0.3, 0.07, 6.2], "280 to 300": [1.8, 0.006, 0.1, 0.04, 2.6], "300 to 320": [0.2, 0.002, 0.0, 0.03, 0.1], "320 to 340": [0.1, 0.0, 0.0, 0.03, 0.0]}}, "dielectric_response": {"method": "Perturbation theory in r²SCAN+rVV10 by our DFT code, on one shifted k-point, with the ions' part from the harmonic modes at Γ. One soft mode can dominate that part in a cell, so these are medians over cells 1, 2, 3 and 4.", "known_error": "These weren't checked against measurements, and defect levels in a quenched cell's gap can inflate them. In 99 chalcogenide cells the electronic constant was a median 6% above that of a method in VASP, and the static one 9%. In cells 1, 2, 3 and 4, the program warned that the k-points may be too few for this response.", "electronic_dielectric_constant": 16.5, "static_dielectric_constant": 29.4, "mean_born_charges_e": {"Ge": 1.85, "Sb": 1.12, "Se": -2.16}}, "run_times": ["r²SCAN+rVV10 relaxation, perturbation theory with a field and Allen–Feldman sums in our DFT code, 4 runs (97 to 103 atoms): 1,090 to 1,165 s each on 16 vCPUs (AMD EPYC).", "r²SCAN+rVV10 relaxation, perturbation theory and Allen–Feldman sums in our DFT code, 2 runs (97 to 103 atoms): 752 to 1,034 s each on 16 vCPUs (AMD EPYC)."]}